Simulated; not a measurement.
{"formula": "Ti6RuRh5", "space_group": "Immm", "property": "relaxed structure and formation energy", "method": {"name": "r²SCAN", "program": "dft", "known_error": "On alloys and other crystals with few anions or none in our tests, it missed measured formation enthalpies by 0.05 eV per atom and volumes by 1.5% on average. Its competing phases and elements may have used any of our builds. Put on one zero, their energies agreed within 0.13 meV per atom in nine of ten, but about one magnetic run in fifty ended in another state."}, "notes": ["A learned potential took the relaxation's first steps, and DFT finished it. No distortion of lower symmetry was looked for, except any that an order of spins or orbitals brings, so the crystal may be unstable against one.", "The hull is built from a list of measured and predicted phases of these elements, in the same method. Most of those were relaxed by a learned potential and then loosely by DFT, which in a few left the potential's cell as it was.", "In our tests the cohesive energies of 22 transition metals missed by 0.4 eV per atom on average, and a compound carries its elements' errors in proportion.", "The states at the Fermi level are averaged over about 0.1 eV.", "A label such as Ti1 counts that element's sites, in the structure's order.", "The formation energy is relative to ω-Ti (lower in r²SCAN than its usual form), hcp Ru and fcc Rh.", "Our list of phases has no other structure of this formula, so none was compared."], "caution": "Some of these results are doubtful; see the notes after them.", "structure": {"cell": {"a": 4.392, "b": 6.011, "c": 13.377}, "sites": [["Ti", "4g", 0, 0.2529, 0], ["Ti", "8l", 0, 0.2463, 0.3369], ["Ru", "2b", 0, 0.5, 0.5], ["Rh", "2c", 0.5, 0.5, 0], ["Rh", "4i", 0, 0, 0.1631], ["Rh", "4j", 0.5, 0, 0.32]], "relaxed_in": "r²SCAN", "before_relaxation": {"source": "a calculated one from the Alexandria database", "space_group": "Immm", "cell": {"a": 4.258, "b": 6.599, "c": 12.762}, "sites": [["Ti", "4g", 0, 0.2434, 0], ["Ti", "8l", 0, 0.2533, 0.3345], ["Ru", "2b", 0, 0.5, 0.5], ["Rh", "2c", 0.5, 0.5, 0], ["Rh", "4i", 0, 0, 0.1711], ["Rh", "4j", 0.5, 0, 0.3363]]}}, "values": {"formation_energy_eV_per_atom": -0.782, "energy_above_hull_meV_per_atom": 36, "cohesive_energy_eV_per_atom": 5.92, "band_gap_eV": 0.0, "states_at_fermi_level_per_eV_per_atom": 0.84, "unenhanced_sommerfeld_coefficient_mJ_per_K2_per_mol_of_atoms": 1.99, "density_g_per_cm3": 8.49, "volume_Å3_per_atom": 14.72, "magnetic_order": "none", "dimensions_of_bonding": 3, "is_polar": false, "nearest_neighbours_Å": {"Ti–Rh": 2.59, "Ti–Ru": 2.66}, "neighbours": {"Ti1": "6 Rh (2 at 2.65, 2 at 2.66 and 2 at 2.83 Å), 2 Ru at 2.67 Å and 6 Ti (1 at 2.97, 1 at 3.04 and 4 at 3.10 Å)", "Ti2": "7 Rh at 2.59 to 2.76 Å, 1 Ru at 2.66 Å and 6 Ti at 2.96 to 3.20 Å", "Ru": "8 Ti (4 at 2.66 and 4 at 2.67 Å) and 6 Rh (2 at 3.01 and 4 at 3.10 Å)", "Rh1": "8 Ti (4 at 2.64 and 4 at 2.65 Å) and 2 Ru at 3.01 Å", "Rh2": "8 Ti (2 at 2.66, 4 at 2.67 and 2 at 2.76 Å), 4 Rh (2 at 3.01 and 2 at 3.04 Å) and 2 Ru at 3.10 Å", "Rh3": "8 Ti (2 at 2.59, 4 at 2.66 and 2 at 2.83 Å) and 4 Rh (2 at 3.01 and 2 at 3.04 Å)"}, "lowest_mixture_of_other_formulas": [{"formula": "TiRh", "space_group": "Cmcm", "share_of_atoms": 0.833, "formation_energy_eV_per_atom": -0.814, "structure_is_by_analogy": true}, {"formula": "TiRu", "space_group": "Pm-3m", "share_of_atoms": 0.167, "formation_energy_eV_per_atom": -0.839, "structure_is_from": "the Materials Project"}], "energy_above_that_mixture_meV_per_atom": 36}, "notes_on_the_results": {"notes": ["In a separate calculation of its elastic constants at 0 K, a strain lowered the structure's energy, so it came out mechanically unstable. These values are for it undistorted.", "No lower state came from starting with parallel or opposed spins."]}, "run_times": {"relaxation_and_ground_state": ["The learned potential PET-MAD, first guess at the structure, which DFT may not use (12 atoms): 13 s on 4 vCPUs (AMD EPYC).", "r²SCAN single point, 18 runs (12 atoms): from 20 s (200 k-points, light settings) to 70 s (200 k-points, spin-polarised, light settings) on 4 vCPUs (Intel Xeon), summing to 11 min.", "r²SCAN single point, 2 runs (24 atoms, 100 k-points, spin-polarised, light settings): 24 to 27 s each on 16 vCPUs (Intel Xeon).", "r²SCAN relaxation, 2 runs (12 atoms): 12 s (480 k-points, 6 steps) and 24 s (192 k-points, 10 steps) on 16 vCPUs.", "r²SCAN single point with band energies (12 atoms, 243 k-points, bands at 220 k-points): 18 s on 16 vCPUs (Intel Xeon).", "Together these used 72 vCPU-minutes."]}}